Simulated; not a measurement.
{"formula": "FeNbO4", "space_group": "Pna2_1", "property": "orbital make-up of the electronic states", "method": {"name": "r²SCAN+U (U = 2.5 eV on Fe), with Löwdin's projections of the states", "program": "our DFT code", "known_error": "In our tests on eleven compounds of Cr to Ni, VASP's U, which acts on other orbitals than our DFT code's, gave the d states 1 to 9 points more of the valence edge, in one made the lowest empty state another band's, and moved the d states' centre up by up to 0.4 eV and the anion's p down by up to 0.6 in the five where those were compared, while another choice of orbitals often changes a share by 10 to 60% of itself."}, "notes": ["Our DFT code projects the states on free atoms' orbitals, made orthogonal by Löwdin's method, and our own script averages over energy, so counts and shares are approximate.", "A shell's centre is the mean energy of the middle 80% of its filled states, over all its element's atoms, and its marks are the means around their 10% and 90% points. Its count includes its share of the bonds, so a formally empty shell has one too.", "What a shell has below the lowest energy that is counted, as in the 2s bands of N, O and F, is left out, so its count can be short.", "Energies are from the valence-band top, and states are counted down to −12 eV. A shell may have gaps between its marks, so its centre is a mean and needn't be a level. Weight in a distant band can pull a mark far out, and the centre too.", "The U lowers the filled states of the shell that it acts on and raises the empty ones, so these figures depend on its size.", "The shares of the highest filled and the lowest empty state are means over any states that are degenerate with them. Those within 0.3 eV can differ, since a flatter band nearby can outweigh that state.", "The rest of the states lies in shells that aren't named, such as most elements' outer s, or in no orbital, as between the atoms. Most metals' empty p shells aren't projected on, so their neighbours' counts and shares take in part of that weight.", "The remaining notes are on the crystal's structure and ground state.", "In our tests on oxides, the gap in r²SCAN with a U missed measured ones by 0.5 eV on average, and was about as often too wide as too narrow.", "r²SCAN+U can choose the wrong magnetic order, or give one to a crystal that really has none."], "caution": "The crystal's structure or ground state is in some doubt; see the notes after the results.", "values": {"filled_shells": {"Fe 3d": {"electrons_per_atom": 5.6, "centre_eV": -5.58, "lower_mark_eV": -6.7, "upper_mark_eV": -1.7}, "Nb 4d": {"electrons_per_atom": 2.5, "centre_eV": -4.07, "lower_mark_eV": -5.9, "upper_mark_eV": -1.8}, "O 2p": {"electrons_per_atom": 5.0, "centre_eV": -2.75, "lower_mark_eV": -5.4, "upper_mark_eV": -0.7}}, "shares_within_0.3_eV_of_the_valence_band_top_percent": {"O 2p": 78, "Fe 3d": 17, "Nb 4d": 2, "the rest": 3}, "shares_within_0.3_eV_of_the_conduction_band_bottom_percent": {"Fe 3d": 74, "Nb 4d": 17, "O 2p": 6, "the rest": 2}, "shares_of_the_highest_filled_state_percent": {"O 2p": 78, "Fe 3d": 17, "Nb 4d": 1, "the rest": 3}, "shares_of_the_lowest_empty_state_percent": {"Fe 3d": 62, "Nb 4d": 29, "O 2p": 5, "the rest": 4}}, "structure": {"cell": {"a": 5.613, "b": 9.345, "c": 5.014}, "sites": [["Fe", "4a", 0.0728, 0.1186, 0], ["Nb", "4a", 0.077, 0.6285, 0.0231], ["O", "4a", 0.1241, 0.2404, 0.3363], ["O", "4a", 0.1384, 0.0143, 0.6672], ["O", "4a", 0.134, 0.5092, 0.6765], ["O", "4a", 0.1402, 0.7398, 0.3306]], "relaxed_in": "r²SCAN+U (U = 2.5 eV on Fe)", "starting_structure": "a calculated one from the Materials Project"}, "ground_state": {"method": "r²SCAN+U", "program": "our DFT code", "energy_above_hull_meV_per_atom": 20, "magnetic_order": "antiferromagnetic"}, "notes_on_the_results": {"notes": ["The remaining notes are on the crystal's structure and ground state.", "The crystal lies 20 meV per atom above another structure of this formula, a measured one (COD 2002235) in space group P2/c."]}, "run_times": {"this_property": ["Our DFT code, r²SCAN+U single point with density of states (24 atoms, 75 k-points, 660-point k-mesh for the density of states, spin-polarised): 4.8 min on 16 vCPUs (Intel Xeon)."]}}